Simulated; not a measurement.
{"material": "amorphous Ge₁₅Te₇₀Se₁₅", "family": "selector and phase-change alloys", "design": {"base": "Te", "second": "Ge", "second_percent": 15, "third": "Se", "third_percent": 15, "fourth": null, "fourth_percent": 0}, "nominal_atomic_percent": {"Ge": 15.0, "Se": 15.0, "Te": 70.0}, "method": "One cell of this glass, which learned potentials quenched from the melt and DFT then relaxed. One cell's values scatter about the glass's. The melts were cooled under a load, which was chosen to bring six trial glasses near their measured densities. So fast a quench leaves more disorder than a real glass has, and the composition may really crystallise or unmix. VASP then calculated the cells in r²SCAN+rVV10 at one k-point, without spin. A cell counts as relaxed if no force is over 0.15 eV/Å. A learned potential proposes how the ions follow a strain or a field, and directions in which it slides are pinned. That can leave one cell's modulus a fifth too high. The moduli are Voigt's averages, an upper bound. Neighbours are counted within 0.4 Å of the sum of their covalent radii but not across four-membered rings, and their means are over the atoms. The mean bond length averages each kind of bond's median. The formation energy is from the elements' crystals and molecules, whose runs had their own cutoff and k-meshes, with no correction. The electrons' responses are plain r²SCAN's. The spectrum is of independent electrons on a finer mesh, with the empty bands raised by HSE06's shift. Tauc's line is fitted where α is 100,000 to 400,000 per cm. The index is at 1550 nm, from that spectrum alone. The index leaves out the defects' absorption, below the Tauc gap or under 0.25 eV in r²SCAN. A nearly gapless cell's index can be a fifth from the others'.", "check_against_measurements": {"summary": "Against measurements on chalcogenide films and glasses, this method's mean error, and its root-mean-square error in a change, were: density 3% low and 4% (32 cases, and 1 with no value); Young's modulus 14% low and 20% (32 cases); index 7% high and 11% (18 cases); dielectric constant κ 4% high and 24% (8 cases, and 2 with no value); Tauc gap 22% low and 29% (27 cases). Over amorphous materials of all sorts, they were 1% high and 2% for 50 bond lengths, and 1% high and 13% for 53 coordination numbers. Between like materials the Tauc gap did no better than predicting no change. There were too few cases to judge dielectric constant κ. No formation energy or thermal conductivity was compared.", "properties": {"density": {"bar": "met", "least_change_taken_as_resolved": "10%"}, "Young's modulus": {"bar": "missed, with an error in a change of 20%, against a bar of 13% and 44% for predicting no change", "least_change_taken_as_resolved": "22%"}, "refractive index": {"bar": "missed, with an error in a change of 11%, against a bar of 3.5% and 22% for predicting no change", "least_change_taken_as_resolved": "13%"}, "mean bond length": {"bar": "missed, with an error in a change of 2.7% among films, against a bar of 2% and 22% for predicting no change", "least_change_taken_as_resolved": "4%"}, "mean coordination number": {"bar": "missed, with an error in a change of 13% (15% among films), against a bar of 10% and 69% for predicting no change", "least_change_taken_as_resolved": "17%"}}, "failed": {"Tauc gap, between like materials": "an error in a change of 29%, against a bar of 9% and 24% for predicting no change"}}, "atoms_in_the_cell": {"Ge": 15, "Se": 15, "Te": 70}, "density_g_per_cm3": 5.3, "youngs_modulus_gpa": 18.302, "mean_coordination": 2.4, "mean_bond_length_angstrom": 2.677, "formation_energy_ev_per_atom": 0.049, "bulk_modulus_gpa": 15.693, "shear_modulus_gpa": 7.009, "failures": [], "structure_from_the_learned_potential": {"cubic_cell_side_angstrom": 15.088, "positions_angstrom": {"Ge": [[7.646, 3.534, 3.498], [9.369, 10.167, 7.199], [8.111, 4.17, 9.625], [2.603, 0.279, 11.799], [9.211, 1.375, 6.786], [11.651, 1.948, 3.92], [5.073, 2.847, 10.554], [3.655, 11.748, 11.809], [3.88, 2.949, 0.035], [4.633, 13.3, 3.689], [4.904, 0.052, 12.723], [11.036, 11.369, 9.52], [6.014, 9.207, 11.224], [6.034, 0.408, 4.532], [7.679, 7.777, 9.126]], "Se": [[9.166, 6.005, 8.543], [5.022, 11.029, 9.992], [8.366, 9.283, 10.832], [2.145, 13.28, 10.739], [5.285, 4.324, 12.339], [7.249, 9.086, 7.185], [7.76, 14.75, 6.095], [8.708, 4.871, 1.846], [5.963, 4.036, 8.688], [9.245, 12.294, 8.258], [5.596, 1.359, 14.594], [10.962, 9.109, 8.717], [5.594, 7.172, 10.052], [9.331, 2.156, 9.088], [7.056, 1.467, 2.594]], "Te": [[2.889, 5.592, 2.405], [0.857, 0.922, 13.614], [6.419, 0.572, 10.706], [0.064, 12.759, 14.413], [2.713, 1.953, 9.796], [0.509, 11.411, 5.225], [5.099, 5.132, 0.788], [10.857, 11.928, 12.072], [9.089, 14.142, 11.675], [14.691, 0.88, 8.993], [2.329, 9.694, 12.751], [3.277, 14.621, 1.38], [15.082, 13.874, 6.78], [13.035, 6.574, 5.029], [10.979, 4.883, 12.083], [1.897, 3.527, 13.501], [13.856, 2.85, 5.804], [13.55, 11.268, 2.802], [2.277, 6.823, 15.008], [12.886, 9.373, 12.433], [14.563, 0.9, 3.792], [10.63, 14.825, 2.69], [5.225, 9.014, 13.666], [13.336, 7.007, 2.284], [4.878, 2.339, 5.921], [10.381, 10.074, 4.791], [12.386, 1.026, 13.929], [2.841, 2.122, 2.31], [3.041, 11.1, 2.356], [5.14, 12.753, 13.667], [2.137, 6.298, 9.434], [4.12, 14.373, 7.538], [13.42, 12.161, 8.813], [15.006, 11.139, 11.889], [9.994, 1.548, 0.093], [3.676, 9.301, 6.52], [2.21, 0.152, 5.717], [6.921, 12.502, 2.446], [0.807, 13.5, 2.087], [14.645, 2.76, 1.743], [12.566, 11.412, 0.108], [9.841, 7.337, 4.746], [14.949, 5.92, 11.973], [11.4, 13.387, 4.974], [8.081, 4.279, 12.275], [13.333, 7.527, 10.26], [0.272, 4.233, 9.195], [7.854, 7.194, 2.744], [0.157, 9.077, 2.396], [11.954, 3.669, 1.868], [6.85, 10.15, 3.836], [1.325, 3.922, 5.709], [8.556, 14.273, 14.325], [10.554, 9.395, 1.014], [5.678, 4.723, 4.712], [11.866, 2.278, 11.557], [7.992, 7.328, 14.0], [14.772, 7.582, 14.323], [3.515, 6.399, 6.997], [5.167, 12.164, 6.255], [9.627, 3.46, 5.241], [8.121, 10.002, 14.798], [2.146, 10.08, 8.624], [4.585, 8.86, 2.81], [13.232, 14.333, 10.662], [0.708, 6.63, 5.532], [11.561, 0.231, 6.929], [10.819, 6.927, 14.442], [14.787, 9.671, 7.215], [12.995, 5.18, 8.161]]}}, "structure_relaxed_by_dft": {"cubic_cell_side_angstrom": 15.199, "positions_angstrom": {"Ge": [[7.774, 3.827, 3.567], [9.463, 10.293, 7.174], [8.354, 4.244, 9.789], [2.654, 0.273, 11.877], [9.424, 1.67, 6.859], [11.738, 1.843, 3.799], [5.239, 2.89, 10.703], [3.582, 11.808, 11.818], [3.846, 2.774, 0.082], [5.269, 13.925, 3.877], [4.914, 15.165, 12.784], [11.167, 11.455, 9.516], [5.999, 9.298, 11.076], [6.318, 0.835, 4.672], [7.828, 7.873, 9.132]], "Se": [[9.39, 6.122, 8.723], [4.853, 11.068, 9.926], [8.355, 9.517, 10.772], [2.109, 13.395, 10.793], [5.451, 4.395, 12.436], [7.383, 9.148, 7.157], [7.897, 15.161, 6.246], [8.796, 5.141, 1.892], [6.245, 3.911, 8.771], [9.451, 12.456, 8.2], [5.562, 1.216, 14.708], [11.022, 9.203, 8.674], [5.726, 7.206, 9.961], [9.697, 2.313, 9.177], [7.229, 1.72, 2.665]], "Te": [[3.235, 5.676, 2.322], [0.95, 0.735, 13.776], [6.485, 0.562, 10.802], [15.173, 12.701, 14.663], [2.829, 2.059, 9.947], [0.402, 11.45, 5.161], [5.22, 4.962, 0.547], [11.013, 12.087, 12.053], [9.015, 14.091, 11.692], [14.842, 0.807, 9.141], [2.197, 9.837, 12.837], [3.348, 14.43, 2.077], [0.072, 14.131, 7.024], [13.048, 6.389, 5.095], [11.28, 4.71, 12.452], [1.763, 3.444, 13.826], [13.829, 3.026, 5.833], [13.637, 11.17, 2.924], [2.499, 6.526, 14.879], [12.997, 9.396, 12.765], [14.536, 0.854, 3.947], [10.787, 14.757, 2.597], [5.197, 8.964, 13.496], [13.42, 6.61, 2.305], [4.884, 2.617, 5.905], [10.371, 10.333, 4.723], [12.408, 0.696, 14.056], [2.934, 2.032, 2.442], [2.777, 11.151, 2.17], [5.101, 12.758, 13.678], [2.168, 6.313, 9.598], [4.177, 14.843, 7.566], [13.603, 12.179, 8.906], [15.019, 11.305, 12.121], [9.966, 1.219, 15.169], [3.442, 9.212, 6.499], [2.113, 0.48, 5.922], [7.294, 12.704, 2.698], [0.397, 13.277, 2.5], [14.819, 2.576, 1.765], [12.598, 11.503, 0.119], [10.02, 7.588, 4.617], [15.191, 5.939, 12.102], [11.582, 13.465, 5.015], [8.422, 4.257, 12.463], [13.486, 7.687, 10.605], [0.201, 4.34, 9.293], [7.854, 7.39, 2.8], [15.162, 8.755, 2.453], [12.143, 3.529, 1.689], [6.617, 10.285, 3.855], [1.199, 3.975, 5.837], [8.541, 14.092, 14.377], [10.368, 9.597, 0.947], [5.706, 5.01, 4.643], [12.117, 2.157, 11.723], [8.061, 7.3, 13.813], [15.03, 7.46, 14.557], [3.502, 6.403, 7.117], [4.817, 12.559, 6.052], [9.736, 3.74, 5.297], [7.755, 9.909, 14.819], [1.909, 10.104, 8.511], [4.751, 9.269, 2.071], [13.213, 14.369, 10.771], [0.595, 6.699, 5.705], [11.732, 0.383, 6.843], [10.764, 7.174, 14.746], [14.597, 9.746, 7.205], [13.052, 5.235, 8.331]]}}, "run_times": ["melt and quench on a learned NEP in LAMMPS, and an anneal on PET-MAD-S 1.6, 6 runs (100 atoms): 875 to 1,380 s each on 4 vCPUs (AMD EPYC).", "r²SCAN+rVV10 relaxation in VASP, 6 runs (100 atoms): 1,279 to 3,610 s each on 16 vCPUs (AMD EPYC, Intel Xeon).", "a step, with no result, 4 runs: 186 to 21,970 s each on 16 vCPUs (AMD EPYC, Intel Xeon).", "r²SCAN+rVV10 elastic constants in VASP, 6 runs (100 atoms): 1,007 to 2,014 s each on 16 vCPUs (AMD EPYC).", "HSE06 levels in VASP, 4 runs (100 atoms): 196 to 589 s each on 16 vCPUs (AMD EPYC, Intel Xeon).", "r²SCAN optical spectrum in VASP, 4 runs (100 atoms): 750 to 874 s each on 16 vCPUs (AMD EPYC)."]}